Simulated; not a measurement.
{"material": "amorphous SiO₂/largely crystalline HfO₂ with an oxide layer of U, at 3.6×10¹⁴ cations/cm²", "family": "thinner and thicker dipole layers between amorphous silica and largely crystalline hafnia", "design": {"dopant": "U", "codopant": null, "share": 50, "cations": 4}, "added_cations_1e14_per_cm2": {"U": 3.63}, "method": "Learned potentials made this structure. NEP89 quenched the two films, and PET-MAD relaxed them, and then, with every mass set to 25 u, melted the middle of the stack at 5000 K, held it at 3200 K for 4.5 ps, cooled it to 1400 K in 9 ps and then to 100 K, and relaxed it. r²SCAN at 500 eV (PAW, Γ point, dipole correction) then relaxed it for up to 12 steps, towards 0.12 eV/Å. Atoms tagged 0 stayed where the potentials put them, and those tagged 2 moved as one body. The undoped stacks' and crystalline oxides' values were calculated beforehand in the DFT code, with the same PAW files. A threshold shift is the vacuum step of a blank, which is the same stack with a layer of HfO₂, less this stack's. The blank's layer has as many cations as this one. What HSE06 adds to the blank is taken from a blank with eight. No cell was tested for whether bonds still join the silica to the hafnia.", "check_against_measurements": "At this dose the method failed its check. With La, Al and Y, mean shifts from the blank were 0.165 V off, where predicting no shift gives 0.166, though the three came out in the measured order. From the stack with no layer, which wasn't the check's zero, they were 0.05 V off. The measured values were interpolated or scaled from other doses, and the other elements and quantities are unchecked at this one. No measured shift was compared for U.", "limits": "There is no silicon channel, gate metal or fixed charge, and the layer was put at the interface by hand. The potentials have no explicit long-range electrostatics. PET-MAD's energies favour large dipoles more than r²SCAN's do, so it probably exaggerates differences between layers. The slab's free faces can set its gap. The melt's height is fixed by an assumed volume for each oxide, which the added thickness mostly repeats.", "note": "This is one small glass. Its step scatters from glass to glass by 0.6 to 1.2 V, depending on the layer, so only the mean of many is a prediction. A state's shares are as the DFT code divides it among the atoms, and another division would give other shares.", "zero_of_the_shifts": "The blank only adds HfO₂ to HfO₂, which should shift nothing, yet its vacuum step lies 0.21 ± 0.05 V from that of the stack with no layer, for an unknown cause. So the zero of these shifts is unsure by about that much, and those from the blank were mostly more negative than the measured ones.", "threshold_shift_of_all_cells_V": {"mean": -0.295, "standard_error": 0.068, "cells": 122, "mean_from_the_stack_with_no_layer": -0.094}, "r2SCAN": {"vacuum_step_hafnia_less_silica_eV": -1.4, "slab_gap_eV": 1.439, "highest_filled_state_shares": {"O": 0.95, "Si": 0.01, "Hf": 0.03, "U": 0.01}, "lowest_empty_state_shares": {"O": 0.08, "Si": 0.0, "Hf": 0.0, "U": 0.92}, "threshold_shift_V": 0.48, "largest_force_left_eV_per_angstrom": 1.035, "dopants": {"U": {"effective_coordination_number": 4.48, "oxygen_bond_angstrom": 2.025, "share_of_its_oxygens_on_Si": 0.5, "share_of_its_oxygens_on_Hf": 0.4}}, "Si_O_Si_bridges": 38, "oxygens_on_one_Si": 20, "O_O_bonds": 0}, "structure_from_the_learned_potentials": {"cell_angstrom": [10.5, 10.5, 29.0], "elements": "O Si O Si O O O O O O Si O Si O O O O Si O Si O O O Si O O Si O O O O Si Si Si O O Si O Si O O O O O O O Si Si Si O Si O Si Si O Si O O O O Si O Si Si O O O O O O Si O O Hf O O Hf Hf Hf Hf O Hf O O Hf O Hf Hf Hf Hf O Hf O O O Hf O O Hf Hf O O O O O O O O O O O Hf Hf O O O O O Hf O Hf Hf O Hf Hf O O O Hf O O O O O O O Hf O O O O O O O O O O O O U O O O U O O O O U U", "tags": "0111001110100100101001000110011000001110001100011101000001111011111110112112122221121222211112211221122221221212112122212112111222211211111212111111111111111111", "positions_angstrom": [[3.092, 1.121, 7.849], [9.801, 9.084, 11.483], [5.044, 5.803, 10.384], [5.962, 9.403, 11.061], [2.183, 6.984, 6.058], [3.866, 6.94, 8.099], [2.018, 2.328, 9.738], [10.039, 8.442, 9.996], [3.043, 0.549, 11.875], [9.058, 6.115, 8.767], [2.98, 9.657, 10.906], [5.565, 9.463, 7.691], [1.804, 0.98, 8.815], [0.112, 6.081, 10.857], [3.583, 2.873, 6.035], [0.832, 9.074, 6.696], [9.627, 1.933, 10.492], [8.568, 6.41, 7.257], [1.988, 10.142, 9.712], [7.041, 9.083, 8.252], [3.903, 4.361, 8.332], [8.515, 9.946, 11.818], [1.005, 6.893, 8.37], [4.42, 4.039, 6.818], [9.868, 6.897, 6.367], [6.29, 8.432, 12.284], [6.252, 1.119, 13.034], [9.535, 0.22, 5.688], [8.294, 2.97, 8.318], [8.416, 5.251, 16.389], [4.467, 9.326, 10.4], [8.001, 0.454, 6.221], [0.483, 0.132, 6.423], [3.167, 1.306, 6.244], [6.786, 10.088, 5.483], [8.024, 4.979, 6.634], [2.7, 7.31, 12.877], [8.597, 4.064, 10.836], [1.018, 6.409, 16.998], [7.524, 7.674, 7.499], [7.779, 2.079, 6.042], [0.487, 0.898, 7.87], [6.963, 8.995, 9.83], [0.186, 3.962, 9.162], [7.997, 10.326, 7.75], [5.934, 3.531, 7.025], [3.774, 6.914, 6.454], [9.276, 3.242, 9.566], [1.523, 3.861, 10.141], [2.505, 8.253, 11.547], [7.532, 3.424, 6.966], [3.848, 6.215, 12.668], [3.947, 5.738, 9.205], [5.308, 9.598, 6.094], [4.627, 8.132, 5.742], [0.841, 7.464, 6.846], [4.285, 0.281, 5.676], [9.391, 5.283, 13.14], [5.979, 0.453, 11.578], [7.392, 7.362, 14.723], [0.281, 10.466, 13.774], [4.343, 5.45, 5.99], [10.315, 6.885, 9.502], [4.852, 5.193, 11.943], [4.145, 3.72, 11.848], [1.275, 6.555, 13.131], [1.056, 3.577, 11.72], [2.505, 5.182, 10.008], [5.501, 3.359, 18.261], [1.712, 0.873, 5.612], [10.35, 6.362, 12.439], [9.512, 9.767, 14.427], [3.676, 3.191, 21.51], [7.808, 8.988, 13.541], [4.509, 8.33, 16.306], [8.877, 8.438, 23.465], [2.463, 9.023, 15.816], [10.174, 3.186, 23.093], [2.262, 8.439, 21.992], [4.926, 3.187, 23.094], [6.397, 10.187, 21.702], [6.413, 1.513, 18.164], [7.672, 8.502, 19.966], [8.926, 6.686, 21.507], [8.948, 10.093, 19.431], [8.877, 1.44, 23.464], [10.174, 6.686, 23.092], [10.175, 10.186, 23.094], [7.511, 1.437, 21.989], [9.925, 3.748, 16.318], [10.353, 6.26, 18.126], [3.734, 3.095, 19.311], [2.383, 10.342, 17.585], [8.926, 10.186, 21.507], [3.628, 8.44, 23.468], [6.696, 4.974, 17.754], [0.084, 3.526, 18.281], [3.627, 4.943, 23.469], [2.261, 4.94, 21.993], [3.556, 6.69, 19.29], [6.014, 4.978, 15.817], [0.818, 4.937, 23.515], [3.627, 1.44, 23.467], [8.877, 4.938, 23.465], [1.149, 6.689, 21.704], [8.022, 4.944, 19.593], [8.928, 3.187, 21.506], [6.07, 8.436, 23.513], [10.161, 1.204, 19.178], [6.399, 3.186, 21.704], [2.736, 2.874, 17.692], [4.925, 10.186, 23.094], [1.235, 1.636, 17.858], [10.096, 8.614, 19.114], [6.07, 1.436, 23.515], [5.427, 0.194, 16.956], [1.148, 3.187, 21.706], [1.148, 10.189, 21.705], [7.512, 4.937, 21.989], [6.762, 0.053, 14.143], [2.261, 1.438, 21.993], [8.92, 6.986, 19.254], [7.669, 10.214, 17.837], [7.511, 8.437, 21.99], [3.486, 10.146, 19.331], [2.802, 4.883, 19.903], [7.644, 1.476, 19.856], [3.676, 10.188, 21.509], [4.925, 6.686, 23.093], [6.398, 6.686, 21.702], [3.677, 6.69, 21.509], [7.461, 2.204, 12.707], [8.678, 3.476, 14.59], [0.819, 8.437, 23.517], [1.657, 10.465, 14.635], [2.391, 1.453, 19.861], [9.054, 3.031, 19.374], [4.886, 8.738, 18.89], [2.573, 3.415, 14.192], [0.819, 1.436, 23.517], [0.76, 5.149, 15.992], [6.07, 4.936, 23.515], [4.889, 1.204, 19.417], [0.232, 1.942, 16.214], [2.531, 8.441, 19.92], [4.876, 1.777, 13.604], [2.504, 6.486, 17.659], [0.054, 1.581, 13.377], [3.051, 8.206, 14.135], [9.358, 2.902, 12.377], [7.385, 7.173, 17.762], [0.989, 7.842, 16.189], [5.251, 5.923, 18.713], [2.948, 2.268, 12.894], [6.259, 5.134, 12.795], [0.543, 9.821, 12.248], [7.956, 2.974, 17.658], [9.463, 7.746, 12.453], [6.152, 8.816, 17.187], [7.506, 5.312, 14.528]]}, "structure_after_r2SCAN": {"cell_angstrom": [10.5, 10.5, 29.0], "elements": "O Si O Si O O O O O O Si O Si O O O O Si O Si O O O Si O O Si O O O O Si Si Si O O Si O Si O O O O O O O Si Si Si O Si O Si Si O Si O O O O Si O Si Si O O O O O O Si O O Hf O O Hf Hf Hf Hf O Hf O O Hf O Hf Hf Hf Hf O Hf O O O Hf O O Hf Hf O O O O O O O O O O O Hf Hf O O O O O Hf O Hf Hf O Hf Hf O O O Hf O O O O O O O Hf O O O O O O O O O O O O U O O O U O O O O U U", "tags": "0111001110100100101001000110011000001110001100011101000001111011111110112112122221121222211112211221122221221212112122212112111222211211111212111111111111111111", "positions_angstrom": [[3.092, 1.121, 7.849], [9.81, 9.15, 11.403], [5.058, 5.82, 10.355], [6.016, 9.514, 11.051], [2.183, 6.984, 6.058], [3.866, 6.94, 8.099], [2.017, 2.325, 9.751], [10.004, 8.484, 9.922], [3.081, 0.489, 11.907], [9.058, 6.115, 8.767], [3.034, 9.66, 10.889], [5.565, 9.463, 7.691], [1.804, 0.98, 8.815], [0.104, 6.14, 10.846], [3.583, 2.873, 6.035], [0.832, 9.074, 6.696], [9.687, 1.905, 10.429], [8.568, 6.41, 7.257], [2.016, 10.139, 9.712], [7.041, 9.083, 8.252], [3.903, 4.361, 8.332], [8.635, 10.15, 11.803], [1.005, 6.893, 8.37], [4.42, 4.039, 6.818], [9.868, 6.897, 6.367], [6.371, 8.561, 12.288], [6.272, 1.232, 13.056], [9.535, 0.22, 5.688], [8.294, 2.97, 8.318], [8.585, 5.046, 15.967], [4.537, 9.427, 10.374], [8.001, 0.454, 6.221], [0.483, 0.132, 6.423], [3.167, 1.306, 6.244], [6.786, 10.088, 5.483], [8.024, 4.979, 6.634], [2.719, 7.259, 12.846], [8.662, 4.012, 10.865], [1.162, 6.406, 16.75], [7.524, 7.674, 7.499], [7.779, 2.079, 6.042], [0.487, 0.898, 7.87], [7.013, 9.052, 9.838], [0.201, 3.974, 9.126], [7.997, 10.326, 7.75], [5.934, 3.531, 7.025], [3.774, 6.914, 6.454], [9.288, 3.269, 9.546], [1.53, 3.871, 10.109], [2.671, 8.223, 11.531], [7.532, 3.424, 6.966], [3.688, 6.015, 12.587], [3.947, 5.738, 9.205], [5.308, 9.598, 6.094], [4.627, 8.132, 5.742], [0.841, 7.464, 6.846], [4.285, 0.281, 5.676], [9.294, 5.449, 13.115], [6.062, 0.56, 11.586], [7.519, 7.446, 14.69], [0.496, 10.369, 13.689], [4.343, 5.45, 5.99], [10.3, 6.919, 9.475], [4.787, 5.135, 11.844], [4.214, 3.621, 11.729], [1.203, 6.706, 13.118], [1.055, 3.618, 11.687], [2.51, 5.193, 10.001], [5.758, 3.246, 17.894], [1.712, 0.873, 5.612], [10.301, 6.489, 12.394], [9.617, 9.897, 14.337], [3.926, 3.167, 21.179], [7.881, 9.119, 13.537], [4.881, 8.095, 16.281], [9.126, 8.414, 23.134], [2.579, 8.764, 15.806], [10.423, 3.162, 22.762], [2.512, 8.415, 21.661], [5.175, 3.163, 22.764], [6.647, 10.163, 21.372], [6.645, 1.428, 17.998], [7.879, 8.48, 19.561], [9.176, 6.662, 21.176], [9.259, 10.026, 19.097], [9.126, 1.416, 23.134], [10.423, 6.662, 22.762], [10.424, 10.162, 22.763], [7.76, 1.413, 21.658], [10.301, 3.687, 16.083], [10.572, 6.085, 17.91], [3.997, 3.113, 19.006], [2.646, 10.225, 17.365], [9.175, 10.162, 21.177], [3.877, 8.416, 23.137], [6.975, 4.845, 17.53], [0.422, 3.451, 18.031], [3.877, 4.92, 23.138], [2.511, 4.916, 21.662], [3.792, 6.702, 19.012], [6.132, 5.01, 15.56], [1.068, 4.913, 23.184], [3.877, 1.416, 23.136], [9.127, 4.915, 23.135], [1.398, 6.665, 21.373], [8.238, 4.848, 19.326], [9.177, 3.163, 21.176], [6.32, 8.412, 23.182], [10.442, 1.121, 18.842], [6.648, 3.162, 21.373], [3.07, 2.784, 17.364], [5.174, 10.162, 22.763], [1.585, 1.532, 17.586], [10.373, 8.499, 18.883], [6.319, 1.413, 23.185], [5.334, -0.104, 17.382], [1.398, 3.163, 21.375], [1.398, 10.165, 21.374], [7.761, 4.913, 21.658], [6.813, 0.164, 14.162], [2.51, 1.414, 21.662], [9.191, 6.898, 19.036], [7.908, 10.149, 17.49], [7.76, 8.414, 21.659], [3.948, 10.134, 18.993], [3.002, 4.879, 19.543], [7.953, 1.401, 19.548], [3.926, 10.164, 21.178], [5.174, 6.662, 22.762], [6.647, 6.663, 21.372], [3.927, 6.666, 21.178], [7.412, 2.395, 12.837], [9.4, 3.221, 14.196], [1.069, 8.413, 23.186], [1.807, 10.189, 14.607], [2.698, 1.417, 19.522], [9.371, 2.949, 19.079], [5.21, 8.419, 18.95], [2.642, 3.479, 14.057], [1.069, 1.412, 23.186], [1.082, 5.114, 15.77], [6.319, 4.912, 23.184], [5.237, 1.306, 19.402], [0.616, 1.918, 15.935], [2.805, 8.49, 19.591], [4.848, 1.801, 13.619], [2.667, 6.767, 17.31], [0.547, 1.447, 13.148], [3.265, 7.992, 14.146], [9.484, 2.699, 12.336], [7.7, 6.909, 17.552], [0.889, 7.799, 15.945], [5.421, 5.784, 18.332], [2.949, 2.251, 12.829], [6.2, 5.237, 12.692], [0.65, 9.64, 12.184], [8.251, 2.908, 17.396], [9.355, 7.83, 12.349], [6.424, 8.567, 17.266], [7.514, 5.387, 14.274]]}, "run_times": ["melt and quench of 2 cells with the learned potential PET-MAD, 64 runs (160 atoms): 1,976 to 4,891 s each on 4 vCPUs (AMD EPYC, Intel Xeon).", "r²SCAN relaxation, 128 runs (160 atoms): 357 to 4,882 s each on 16 vCPUs (AMD EPYC, Intel Xeon).", "HSE06 single point, 4 runs (160 atoms): 571 to 777 s each on 16 vCPUs (AMD EPYC)."]}